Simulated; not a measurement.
{"formula": "Pt2Cu5Au2", "space_group": "C2/m", "property": "electric field gradients and quadrupole couplings", "method": {"name": "r²SCAN", "program": "dft", "known_error": "These runs use's own PAW data, which differ from the ground state's."}, "notes": ["The gradients are for atoms at rest. Vzz is the tensor's principal value of largest size. A coupling is the size of eQVzz/h, for the isotope's tabulated quadrupole moment Q (Stone, IAEA, INDC(NDS)-0833, 2021). A site's number counts its element's sites in the structure's order.", "Spin–orbit coupling is left out, which can move the gradients at and beside Pt and Au. In our tests it moved some heavy elements' by next to nothing, and Bi's in Bi₂Se₃ by over half.", "We haven't compared a gradient at Pt with measurement, so the known error doesn't cover it."], "caution": "Some of these results are doubtful; see the notes after them.", "values": {"sites": {"Pt": {"Vzz_1e21_V_per_m2": -10.3, "asymmetry": 0.17}, "Cu1": {"Vzz_1e21_V_per_m2": -1.94, "asymmetry": 0.41, "isotope": "63Cu", "quadrupole_coupling_size_MHz": 10.3, "highest_NQR_line_MHz": 5.3}, "Cu2": {"Vzz_1e21_V_per_m2": -2.17, "asymmetry": 0.56, "isotope": "63Cu", "quadrupole_coupling_size_MHz": 11.6, "highest_NQR_line_MHz": 6.07}, "Cu3": {"Vzz_1e21_V_per_m2": -1.34, "asymmetry": 0.84, "isotope": "63Cu", "quadrupole_coupling_size_MHz": 7.13, "highest_NQR_line_MHz": 3.97}, "Au": {"Vzz_1e21_V_per_m2": 5.91, "asymmetry": 0.41, "Vzz_axis": "at 14° to its shortest bond (to Cu)", "isotope": "197Au", "quadrupole_coupling_size_MHz": 78.1, "highest_NQR_line_MHz": 40.2}}}, "structure": {"cell": {"a": 14.646, "b": 2.755, "c": 6.332, "beta": 98.9}, "sites": [["Pt", "4i", 0.104, 0, 0.3841], ["Cu", "2a", 0, 0, 0], ["Cu", "4i", 0.2792, 0, 0.3466], ["Cu", "4i", 0.4508, 0, 0.3116], ["Au", "4i", 0.3341, 0, 0.961]], "relaxed_in": "r²SCAN", "starting_structure": "a calculated one from the Alexandria database"}, "ground_state": {"method": "r²SCAN", "program": "dft", "energy_above_hull_meV_per_atom": 81, "magnetic_order": "none"}, "notes_on_the_results": {"notes": ["By Löwdin's projections in the DFT code, Au's d orbitals hold 9.74 electrons, and dxy + dx²−y² − (dxz + dyz)/2 − dz² is −0.01, with z along the axis of Vzz. These counts move charge from anions to cations, so they compare only between sites with like neighbours, and to about 0.03 electron. A positive imbalance makes Vzz more positive, but uneven p orbitals, which aren't counted, often outweigh it.", "The gradient at Pt is what is left of large parts that cancel.", "The gradient at Au is less sure than the known error says. Those of linear gold(I) were 11 to 38% too small, and those of square-planar gold(III) up to 1.9 mm/s off, most of all where the measured one is near zero.", "At Pt, Cu1, Cu2 and Cu3, a coarser mesh of k-points may change the gradient by up to a quarter, or by 0.04 × 10²¹ V/m² where it is small.", "Where the asymmetry is near 1, Vzz's sign and axis say little.", "The remaining notes are on the crystal's structure and ground state.", "The crystal's relaxation began in space group P-1 with 9 atoms in the primitive cell, and ended within 0.03 Å of the higher symmetry of space group C2/m."]}, "run_times": {"this_property": ["r²SCAN single point with electric field gradients (9 atoms, 3,240 k-points): 42 s on 16 vCPUs (AMD EPYC).", "r²SCAN single point with electric field gradients on a coarser k-mesh as a check (9 atoms, 1,512 k-points): 82 s on 16 vCPUs (Intel Xeon).", "r²SCAN single point (9 atoms, 720 k-points): 35 s on 16 vCPUs (Intel Xeon).", "Together these used 42 vCPU-minutes."]}}